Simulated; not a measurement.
{"title": "On bare rutile TiO₂(110), one Ti atom takes 1 acnac", "sort": "removal by an acid", "process": "A model of a step in thermal atomic layer etching. Materials and reagents are varied systematically, so this pair needn't be a known or workable etch.", "surface": "bare rutile TiO₂(110). The reacting atom is one of the top Ti atoms, chosen for its low coordination. It starts with 5 O as neighbours.", "notation": "Each energy is that of its equation's right side less the left, so it's negative where energy is released. What isn't in square brackets is a gas. acnac is 4-iminopent-2-en-2-olate.", "series": [{"series": "On oxides, a metal atom takes 1 acnac", "what_changes": "the surface", "here": "bare rutile TiO₂(110)"}, {"series": "On the (110) face of a rutile dioxide, a metal atom takes 1 acnac", "what_changes": "the compound", "here": "TiO₂"}, {"series": "On bare rutile TiO₂(110), one Ti atom takes 1 of an anionic ligand", "what_changes": "the ligand", "here": "acnac"}, {"series": "On bare rutile TiO₂(110), one Ti atom takes one acnac after another", "what_changes": "their number", "here": 1}], "method": {"slab": "The slab was cut from the bulk crystal, with 3 trilayers, of which the lowest is held. Its back has split water, which stands in for the crystal below. For this record DFT relaxed all but the 54 held atoms of the slab's 126 (Ti₃₆H₁₂O₇₈), in a periodic cell of 10.97 by 10.97 Å at 72° (1.15 nm²) that is 30 Å high.", "dft": "Plane-wave PAW DFT in our DFT code, with a cutoff of 570 eV (around which the plane waves fade out), the Γ point alone, Gaussian smearing of 0.02 eV and a dipole correction. Each gas is one molecule in a box, at the same cutoff. Structures were converged on r²SCAN+rVV10's own forces, to 0.03 eV/Å unless a doubt says otherwise, by our optimiser, in which a learned potential only chooses the next point. Each energy is then a single point with a search for lower electronic states, magnetic ones included. The values in HSE06-D3(BJ), rev-vdW-DF2, RPBE and ωB97M-V are such single points on r²SCAN+rVV10's structures, and not those methods' own minima or saddles. RPBE has no dispersion term, so can put a state that dispersion binds, as it does a large adsorbed molecule, far too high.", "search": "Each changed surface was searched with the potential PET-MAD-S 1.6, learned from r²SCAN without spin, with D3(BJ) added, in 432 relaxations from random starts, short hot dynamics, ligands placed anew, hops of anions and hops of protons. Only forms in which every ligand is whole and bonded to the reacting atom, and no other metal atom has moved by over 1.6 Å, were counted. Those counts include a deeper search, from new starts and with more moves of anions, for the surface with 1 acnac on its Ti atom and 1 H on its O atoms. Molecules' shapes and spins were searched with the learned potential OrbMol-v2. DFT relaxed the lowest one or few of each, and its own lowest is given. A lower form may exist."}, "known_errors": ["This sort missed our check against whether acetylacetone etches oxide powders continuously, a little or not at all, which tests only an order. Over 9 cases, the energy of an atom's whole removal from one flat face in r²SCAN+rVV10 put 7 of 20 like pairs (35%) in the measured order, where the mark was 75% and chance gives 50%. So these energies alone don't tell which oxides an acid etches. No other acid was tested. Split afterwards, 4 of 6 pairs of one valence were right, but only 3 of the other 14. The likely reason is that these energies lack the entropy of the gas that is used up, and so favour a metal that takes more ligands.", "A search with twice the effort and another seed led DFT to a form of one of the changed surfaces over 0.1 eV lower in 11 of 46 repeated cases (by up to 1.33 eV). Those repeats were made without any deeper search. On halides, slabs with 1.5 to 2.1 times the atoms changed 12 cases' energies by 0.076 eV on average (2.1% of their mean size), and by at most 0.22. VASP, on the same structures and where it found the same total moments, changed 26 cases' energies by 0.035 eV on average (1.3% of their mean size), and by at most 0.18. A finer k-mesh changed 24 cases' energies by 0.007 eV on average (0.2% of their mean size), and by at most 0.08.", "With two or more ligands on the atom, one search alone can miss a far lower form. ", "Molecules and crystals passed our check of the changes between like cases, against measured or tabulated enthalpies, which include the vibrations that these energies lack. r²SCAN+rVV10's mean errors, with their shares of the enthalpies' mean size, were 0.17 eV (5%) for 19 sublimations of halides, 0.10 eV (9%) for 13 gaseous dimers and adducts, 0.31 eV (33%) for 9 gas reactions that each exchange two to four F for Cl (half of it from InF₃ alone) and 0.33 eV (35%) for 4 reactions that form gaseous acetylacetonates. In the first two groups its values mostly lie above the enthalpies. On r²SCAN+rVV10's structures the four shares were 4, 8, 50 and 52% in HSE06-D3(BJ); 11, 10, 39 and 46% in rev-vdW-DF2; 43, 42, 41 and 53% in RPBE; 4, 5, 35 and 24% in ωB97M-V.", "Energies are electronic ones, extrapolated to no smearing, with no zero-point, thermal or entropy terms and no spin–orbit coupling. They hold for this slab and coverage, and the slab's size wasn't varied for this case.", "These are differences between minima. No barrier was calculated, nor any decomposition of the ligands, and each gas is the one written molecule, though some would condense or form larger ones."], "doubts": ["Some of these results are doubtful; see the notes after them."], "values": [{"quantity": "energy to take up the last ligand from its acid", "definition": "[the starting surface] + Hacnac → [the surface with 1 acnac on its Ti atom and 1 H on its O atoms]", "eV": {"r²SCAN+rVV10": -1.88, "HSE06-D3(BJ)": -1.96, "rev-vdW-DF2": -1.52, "RPBE": 0.08, "ωB97M-V": -2.0}, "agreement": "The 4 methods with dispersion agree on the sign, and span 0.48 eV, or 26% of r²SCAN+rVV10's value. RPBE, without dispersion, has the opposite sign to r²SCAN+rVV10."}], "notes": ["In the search for the surface with 1 acnac on its Ti atom and 1 H on its O atoms, the learned potential met a form 0.19 eV below its own lowest, in which a proton went back to a ligand or to a metal atom, and which DFT didn't calculate. That form was passed over, so the state may be metastable."], "states": {"about": "All of these are r²SCAN+rVV10's, unless a key names another method. An atom's number is its place in the cell, and a bonded neighbour is any atom within about 1.3 times the sum of the covalent radii. A slab's gap and edges are those of the whole thin slab at its k-points, surface states and underside included, so they aren't the material's own. The dipole is the whole cell's, and is positive where its positive end is on top. Numbers differ from state to state. Positions are those of the reacting atom, its ligands and their bonded neighbours, or of the atoms around a vacancy, with the vacuum along +z.", "each": [{"state": "the starting surface", "formula": "Ti₃₆H₁₂O₇₈", "bonded_neighbours_Å": {"Ti98": "O86 1.79, O110 1.94, O109 1.94, O119 1.94, O118 1.94"}, "bonds_that_tie_it_to_the_surface_Å": {"Ti98": [1.79, 1.94, 1.94, 1.94, 1.94]}, "bader_charges_e": {"Ti98": 2.33}, "gap_eV": {"r²SCAN+rVV10": 2.27, "HSE06-D3(BJ)": 3.43}, "band_edges_from_the_vacuum_eV": {"r²SCAN+rVV10": {"highest_filled": -7.53, "lowest_empty": -5.26}, "HSE06-D3(BJ)": {"highest_filled": -8.27, "lowest_empty": -4.84}}, "dipole_e_Å": -0.52, "positions_Å": "O86 2.40 1.74 12.84; Ti98 2.40 1.73 14.64; O109 0.49 1.84 14.97; O110 2.87 3.58 14.97; O118 1.93 -0.13 14.95; O119 4.31 1.62 14.95"}, {"state": "the surface with 1 acnac on its Ti atom and 1 H on its O atoms", "formula": "Ti₃₆C₅H₂₁NO₇₉", "other_starts_relaxed_by_dft_lie_higher_by_eV": [0.0, 0.07, 0.16], "bonded_neighbours_Å": {"Ti98": "O118 1.92, O127 1.92, O109 1.94, O119 1.96, O110 2.00, O86 2.02", "H142": "O125 0.97"}, "bonds_that_tie_it_to_the_surface_Å": {"Ti98": [1.92, 1.94, 1.96, 2.0, 2.02]}, "ligands'_bonds_to_metal_atoms_Å": ["acnac: O127–Ti98 1.92, N133–Ti99 2.12"], "rise_from_its_starting_place_Å": 0.25, "bader_charges_e": {"Ti98": 2.38, "O127": -1.23, "N133": -1.27, "sum over the ligands": -0.48}, "gap_eV": {"r²SCAN+rVV10": 1.81, "HSE06-D3(BJ)": 2.65}, "band_edges_from_the_vacuum_eV": {"r²SCAN+rVV10": {"highest_filled": -5.83, "lowest_empty": -4.02}, "HSE06-D3(BJ)": {"highest_filled": -6.27, "lowest_empty": -3.62}}, "dipole_e_Å": 0.27, "positions_Å": "O86 2.37 1.73 12.87; Ti98 2.39 1.66 14.89; Ti99 4.73 3.44 14.85; O109 0.46 1.82 14.92; O110 2.87 3.60 14.89; O118 1.91 -0.19 14.87; O119 4.35 1.57 14.77; O125 4.27 -0.82 16.11; O127 2.56 1.66 16.81; C128 2.12 2.45 17.75; C129 0.80 2.09 18.33; C130 2.85 3.50 18.26; C131 4.20 3.84 17.99; C132 4.86 4.75 19.00; N133 4.91 3.46 16.96; H134 0.86 1.08 18.76; H135 0.48 2.79 19.10; H136 0.04 2.05 17.55; H137 2.39 4.04 19.08; H138 4.46 4.61 20.00; H139 5.94 4.62 19.01; H140 4.65 5.78 18.69; H141 5.89 3.70 17.10; H142 3.87 -0.22 16.75"}, {"state": "Hacnac", "formula": "C₅H₉NO", "bonded_neighbours_Å": {"H1": "N8 1.02"}, "bader_charges_e": {"H1": 0.51, "O2": -1.21, "N8": -1.28}}]}, "notes_on_the_results": {"doubts": ["Binding on this face swings with the number of layers. On the bare slab, split water is bound about 0.1 eV (8%) more strongly than the mean for six and seven layers, and NH₃ within 2% of it. The slab's highest filled level lies in its lower half, about 0.3 eV inside the upper half's gap."]}, "run_times": ["r²SCAN+rVV10 relaxation in our DFT code, with the learned potential PET-MAD choosing the steps, 5 runs (126 to 142 atoms): 57 to 128 s each on 16 vCPUs (AMD EPYC, Intel Xeon).", "r²SCAN+rVV10 single point in our DFT code, with a search for lower electronic states, 5 runs (126 to 142 atoms): 87 to 574 s each on 16 vCPUs (AMD EPYC, Intel Xeon, Intel Xeon 6975P-C).", "search for low forms with the learned potential PET-MAD and D3(BJ), 4 runs (129 to 142 atoms): 1,821 to 6,318 s each on 16 vCPUs (AMD EPYC).", "search for low forms with the learned potential PET-MAD and D3(BJ) (126 atoms): 2,694 s on 32 vCPUs (AMD EPYC).", "rev-vdW-DF2 single point in our DFT code, with a search for lower electronic states, 2 runs (126 to 142 atoms): 41 to 60 s each on 16 vCPUs (AMD EPYC).", "RPBE single point in our DFT code, with a search for lower electronic states, 2 runs (126 to 142 atoms): 26 to 308 s each on 16 vCPUs (AMD EPYC, Intel Xeon).", "HSE06-D3(BJ) single point in our DFT code, with a search for lower electronic states (126 atoms): 19 s on one H200.", "ωB97M-V single point in our DFT code, with a search for lower electronic states, 2 runs (126 to 142 atoms): 35 to 41 s each on one H100.", "HSE06-D3(BJ) single point in our DFT code, with a search for lower electronic states (142 atoms): 24 s on one H100.", "search for a molecule's low forms with the learned potential OrbMol-v2 (16 atoms): 68 s on 8 vCPUs (Intel Xeon).", "r²SCAN+rVV10 relaxation of a molecule in our DFT code, with the learned potential OrbMol-v2 choosing the steps (16 atoms): 30 s on 16 vCPUs (AMD EPYC).", "r²SCAN+rVV10 single point of a molecule in our DFT code, with a search for lower electronic states (16 atoms): 53 s on 8 vCPUs (AMD EPYC).", "rev-vdW-DF2 single point of a molecule in our DFT code, with a search for lower electronic states (16 atoms): 33 s on 8 vCPUs (AMD EPYC).", "RPBE single point of a molecule in our DFT code, with a search for lower electronic states (16 atoms): 18 s on 8 vCPUs (AMD EPYC).", "HSE06-D3(BJ) single point of a molecule in our DFT code, with a search for lower electronic states (16 atoms): 19 s on one H200.", "ωB97M-V single point of a molecule in our DFT code, with a search for lower electronic states (16 atoms): 20 s on one H200."]}